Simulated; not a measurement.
{"title": "PH₃(g) → PH₂* + H*, at the two atoms of one dimer (bare Ge and bare Si) on Ge(001)-2×1", "sort": "dissociative adsorption", "process": "epitaxy on Ge from the vapour, or its doping, pretreatment or contamination", "equation": "PH₃(g) → PH₂* + H*", "surface": "Ge(001)-2×1: rows of dimers, eight to a cell. It is clean. The site is the two atoms of one dimer (Ge and Si), which are bare. In the equation, * marks a group on the surface.", "molecules": ["phosphine"], "series": [{"series": "dissociative adsorption, as the site's atoms change (reaction: PH₃(g) → PH₂* + H*; crystal: Ge; face: (001)-2×1; cover of the other sites: none; site: the two atoms of one dimer)", "what_changes": "the site's atoms", "here": "at the two atoms of one dimer (bare Ge and bare Si)"}, {"series": "dissociative adsorption, as the reaction changes (crystal: Ge; face: (001)-2×1; cover of the other sites: none; at the two atoms of one dimer (bare Ge and bare Si))", "what_changes": "the reaction", "here": "PH₃(g) → PH₂* + H*"}], "method": {"slab": "The slab has 7 atomic layers, and was built at the bulk's r²SCAN+rVV10 lattice constants. Its lowest two layers are held, as is the underside's ending of H. The top's reconstruction and cover were chosen, and weren't tested against others. For this record DFT relaxed all but the 64 held atoms of the slab's 144 (Ge₁₁₁SiH₃₂), in a periodic cell of 16.00 by 16.00 Å at 90° (2.56 nm²) that is 25 Å high.", "dft": "Plane-wave PAW DFT in our DFT code, with a cutoff of 510 eV (around which the plane waves fade out), the single k-point (0.25, 0.25), Gaussian smearing of 0.02 eV and a dipole correction. Each gas is one molecule in a box, at the same cutoff. Structures were converged on r²SCAN+rVV10's own forces, to 0.03 eV/Å unless a doubt says otherwise, by our optimiser, in which a learned potential only chooses the next point. Each energy is then a single point with a search for lower electronic states, magnetic ones included. The values in HSE06-D3(BJ), rev-vdW-DF2 and RPBE are such single points on r²SCAN+rVV10's structures, and not those methods' own minima or saddles. RPBE has no dispersion term, so can put a state that dispersion binds, as it does a large adsorbed molecule, far too high.", "search": "Paths were searched with the potential PET-MAD (PET-MAD-S 1.6, learned from r²SCAN without spin), with D3(BJ) added. From 2 choices of reacting atoms it relaxed 206 poses with the bonds half made, tried to climb from 27 of them to saddles, and drove the bonds from 20 other starts, and found 45 paths, repeats included. The choices were of these sorts: PH₂ goes to the Ge atom and H to the Si atom; PH₂ goes to the Si atom and H to the Ge atom. Some of those tries were on this slab with its other bare atoms of group IV capped by H, since the potential can let them catch the fragments. A saddle from there was only a first guess on the bare slab. 3 of the lowest paths were then tried in DFT. The record gives one that runs downhill from the gas if there is one, and otherwise the lowest, preferring those without side reactions. Each saddle has a negative curvature in DFT, and was followed down on both sides. A lower path, or another reaction altogether, may exist. Any barrier between the gas and the path's start wasn't searched for in DFT.", "zero_point_terms": "They are harmonic, from the vibrations of 10 atoms at and around the reacting bonds, with all the others held. Each is for r²SCAN+rVV10's own states, and needn't suit a method whose value is between others.", "warnings": "The optimiser's points go through the program's interface for dynamics, which can warn of a trajectory's energy whenever the search jumps to an unrelated structure. A real change of electronic state at a given structure shows against its single point, and is then listed as a doubt."}, "known_errors": ["This sort of step missed our check against measurements. Against 3 measured activation energies of hydrides' and HCl's sticking on Si(001) and Ge(001), with zero-point terms added and the lowest of our mechanisms for each, r²SCAN+rVV10 was off by 0.33 eV on average (98% of their mean size), and too low in each. On the same structures the error was 0.26 eV (77%) in HSE06-D3(BJ), 0.21 eV (62%) in rev-vdW-DF2, 0.19 eV (57%) in RPBE. An apparent activation energy of sticking is only a rough measure of the saddle's energy from the gas.", "In 94 random steps of this kind, a second search with two to four times the tries found a path more than 0.1 eV lower, or one with no barrier, in 6, where barriers averaged 1.0 eV. Six slower ones hadn't ended, and neither search can find a mechanism that wasn't among its routes.", "On our structures, mostly of non-metals, VASP's single points repeated 133 of r²SCAN+rVV10's barriers to 0.008 eV on average (1% of their mean size), and 159 reaction energies to 0.012 eV (1%). A finer k-mesh moved such values by under 0.01 eV on average (under 1%), and by 0.17 eV at most.", "Energies are electronic ones, extrapolated to no smearing, with no zero-point, thermal or entropy terms and no spin–orbit coupling. They hold for this slab and coverage, and the slab's size wasn't varied for this case."], "reacting_bonds": {"site_and_mechanism": "PH₂ goes to the Si atom and H to the Ge atom", "bonds_to_form": ["P145–Si12", "H146–Ge11"], "bonds_to_break": ["P145–H146"]}, "outcome": "One saddle was found on the path.", "values": [{"quantity": "barrier", "definition": "The energy of the saddle less that of the path's start.", "eV": {"r²SCAN+rVV10": 0.8, "HSE06-D3(BJ)": 0.91, "rev-vdW-DF2": 0.81, "RPBE": 0.8}, "agreement": "The slab's 3 methods with dispersion span 0.11 eV, or 14% of r²SCAN+rVV10's value.", "zero_point_term_to_add_eV": {"r²SCAN+rVV10": -0.11}}, {"quantity": "saddle's energy from the gas", "definition": "The energy of the saddle less that of the reactants apart. It's negative where the saddle lies below the gas's level.", "eV": {"r²SCAN+rVV10": -0.44, "HSE06-D3(BJ)": -0.42, "rev-vdW-DF2": -0.2, "RPBE": 0.2}, "agreement": "The slab's 3 methods with dispersion agree on the sign, and span 0.24 eV, or 55% of r²SCAN+rVV10's value. RPBE, without dispersion, has the opposite sign to r²SCAN+rVV10.", "zero_point_term_to_add_eV": {"r²SCAN+rVV10": -0.01}}, {"quantity": "reverse barrier", "definition": "The energy of the saddle less that of the path's end.", "eV": {"r²SCAN+rVV10": 1.43, "HSE06-D3(BJ)": 1.49, "rev-vdW-DF2": 1.3, "RPBE": 1.34}, "agreement": "The slab's 3 methods with dispersion span 0.19 eV, or 13% of r²SCAN+rVV10's value.", "zero_point_term_to_add_eV": {"r²SCAN+rVV10": -0.06}}, {"quantity": "adsorption energy", "definition": "The energy of the path's start less that of the reactants apart. It's negative where the gas binds. In that state Si12–P145 formed already, though none of the step's bonds has parted. Only places near the reacting sites were searched.", "eV": {"r²SCAN+rVV10": -1.24, "HSE06-D3(BJ)": -1.33, "rev-vdW-DF2": -1.02, "RPBE": -0.6}, "agreement": "The slab's 3 methods with dispersion agree on the sign, and span 0.31 eV, or 25% of r²SCAN+rVV10's value. RPBE, without dispersion, has the same sign as r²SCAN+rVV10.", "zero_point_term_to_add_eV": {"r²SCAN+rVV10": 0.1}}, {"quantity": "reaction energy", "definition": "The energy of the path's end less that of the reactants apart. It's negative where the step releases energy. The product is the minimum in which this path ends, and may not be the lowest.", "eV": {"r²SCAN+rVV10": -1.87, "HSE06-D3(BJ)": -1.91, "rev-vdW-DF2": -1.51, "RPBE": -1.14}, "agreement": "The slab's 3 methods with dispersion agree on the sign, and span 0.40 eV, or 21% of r²SCAN+rVV10's value. RPBE, without dispersion, has the same sign as r²SCAN+rVV10.", "zero_point_term_to_add_eV": {"r²SCAN+rVV10": 0.05}}], "rate_constants": {"about": "log₁₀ of rates in s⁻¹ over one saddle at one site, by harmonic transition-state theory. Each takes its method's energies, and r²SCAN+rVV10's quantum vibrations of the atoms that the zero-point terms cover, with those under 50 cm⁻¹ raised to that. The spread is that of the methods with dispersion. It isn't the whole error, since tunnelling, other paths, anharmonic motion and the other atoms' entropy are left out. None is given where a barrier is too low for the theory, or from a molecule that the method binds by under 3kT. They haven't been checked against measurements, and aren't rates of growth or etching.", "tables": [{"of": "From the gas over the saddle. It's for a free site and an ideal gas at 1 Torr, and holds while adsorbed molecules mostly desorb again. None is given where they would mostly fill the site.", "rates": [{"celsius": 300, "log10_per_second": {"r²SCAN+rVV10": null, "HSE06-D3(BJ)": null, "rev-vdW-DF2": 3.6, "RPBE": 0.0}}, {"celsius": 400, "log10_per_second": {"r²SCAN+rVV10": null, "HSE06-D3(BJ)": null, "rev-vdW-DF2": 3.4, "RPBE": 0.3}}, {"celsius": 500, "log10_per_second": {"r²SCAN+rVV10": 4.8, "HSE06-D3(BJ)": 4.7, "rev-vdW-DF2": 3.3, "RPBE": 0.6}, "spread_in_decades": 1.5}]}, {"of": "From the path's start over the saddle. The molecule can desorb instead, so this doesn't rank gases by how readily they react.", "rates": [{"celsius": 300, "log10_per_second": {"r²SCAN+rVV10": 6.2, "HSE06-D3(BJ)": 5.2, "rev-vdW-DF2": 6.1, "RPBE": 6.2}, "spread_in_decades": 1.0}, {"celsius": 400, "log10_per_second": {"r²SCAN+rVV10": 7.1, "HSE06-D3(BJ)": 6.3, "rev-vdW-DF2": 7.0, "RPBE": 7.1}, "spread_in_decades": 0.8}, {"celsius": 500, "log10_per_second": {"r²SCAN+rVV10": 7.8, "HSE06-D3(BJ)": 7.1, "rev-vdW-DF2": 7.7, "RPBE": 7.8}, "spread_in_decades": 0.7}]}, {"of": "Backwards from the path's end over the saddle.", "rates": [{"celsius": 300, "log10_per_second": {"r²SCAN+rVV10": 0.6, "HSE06-D3(BJ)": 0.1, "rev-vdW-DF2": 1.7, "RPBE": 1.4}, "spread_in_decades": 1.6}, {"celsius": 400, "log10_per_second": {"r²SCAN+rVV10": 2.4, "HSE06-D3(BJ)": 2.0, "rev-vdW-DF2": 3.4, "RPBE": 3.1}, "spread_in_decades": 1.4}, {"celsius": 500, "log10_per_second": {"r²SCAN+rVV10": 3.8, "HSE06-D3(BJ)": 3.4, "rev-vdW-DF2": 4.6, "RPBE": 4.4}, "spread_in_decades": 1.2}]}]}, "notes": ["HSE06-D3(BJ)'s values are less sure, since the program warned of the saddle (dispersion reference change)."], "states": {"about": "All of these are r²SCAN+rVV10's, unless a key names another method. An atom's number is its place in the cell, and a bonded neighbour is any atom within about 1.3 times the sum of the covalent radii, which at a saddle can be a mere contact. Energies count from the surface before the step, with any arriving gas far away. An imaginary wavenumber is from DFT's curvature along a direction that the optimiser's model gave, so its size is a lower limit. Stiff vibrations are the harmonic ones above 1300 cm⁻¹, of the atoms around the reacting bonds alone. Bader's charges are left out where their basins were doubtful, and on a slab with covalent bonds between like atoms, where their signs can mislead. Löwdin's are on another scale, and are too positive by the electrons that their orbitals miss, as their mean shows. A slab's gap and edges are those of the whole thin slab at its k-points, surface states and underside included, so they aren't the material's own. Those points omit Γ, so they can overstate even the slab's gap, and serve only to compare states. Where a molecule has no bound empty level, its LUMO is a state of its box. The dipole is the whole cell's, and is positive where its positive end is on top.", "in_order": [{"state": "the surface before the step", "is": "a minimum", "bonded_neighbours_Å": {"Ge11": "Si12 2.46, Ge23 2.53, Ge27 2.53", "Si12": "Ge28 2.38, Ge24 2.38, Ge11 2.46"}, "loewdin_charges_e": {"Ge11": -0.12, "Si12": 0.27, "mean of all atoms": 0.03}, "gap_eV": {"r²SCAN+rVV10": 0.7, "HSE06-D3(BJ)": 1.05}, "band_edges_from_the_vacuum_eV": {"r²SCAN+rVV10": {"highest_filled": -5.14, "lowest_empty": -4.44}, "HSE06-D3(BJ)": {"highest_filled": -5.23, "lowest_empty": -4.18}}, "dipole_e_Å": -0.11}, {"state": "the arriving gas", "is": "a molecule of PH₃", "lengths_Å": {"P145–H146": 1.42}, "stiff_vibrations_per_cm": [2395, 2403, 2405], "bonded_neighbours_Å": {"P145": "H146 1.42, H147 1.42, H148 1.42", "H146": "P145 1.42"}, "loewdin_charges_e": {"P145": 0.06, "H146": 0.04, "mean of all atoms": 0.05}, "homo_lumo_gap_eV": {"r²SCAN+rVV10": 6.77, "HSE06-D3(BJ)": 6.92}}, {"state": "the path's start", "is": "a minimum", "energy_eV": -1.24, "lengths_Å": {"P145–Si12": 2.29, "H146–Ge11": 4.07, "P145–H146": 1.41}, "stiff_vibrations_per_cm": [2390, 2443, 2454], "bonded_neighbours_Å": {"Ge11": "Si12 2.53, Ge23 2.54, Ge27 2.54", "Si12": "P145 2.29, Ge24 2.42, Ge28 2.42, Ge11 2.53", "P145": "H147 1.41, H146 1.41, H148 1.41, Si12 2.29", "H146": "P145 1.41"}, "loewdin_charges_e": {"Ge11": -0.16, "Si12": 0.12, "P145": 0.47, "H146": 0.07, "mean of all atoms": 0.03}, "gap_eV": {"r²SCAN+rVV10": 0.72, "HSE06-D3(BJ)": 1.07}, "dipole_e_Å": 0.36}, {"state": "the saddle", "is": "a saddle", "energy_eV": -0.44, "lengths_Å": {"P145–Si12": 2.28, "H146–Ge11": 1.97, "P145–H146": 1.62}, "angles_deg": {"H146–P145–Si12": 88, "P145–H146–Ge11": 116}, "imaginary_wavenumber_per_cm": 876, "stiff_vibrations_per_cm": [1333, 2309, 2440], "bonded_neighbours_Å": {"Ge11": "Ge27 2.49, Ge23 2.49, Si12 2.49", "Si12": "P145 2.28, Ge24 2.40, Ge28 2.40, Ge11 2.49", "P145": "H147 1.41, H148 1.43, H146 1.62, Si12 2.28", "H146": "P145 1.62"}, "loewdin_charges_e": {"Ge11": -0.11, "Si12": 0.12, "P145": 0.26, "H146": 0.06, "mean of all atoms": 0.03}, "gap_eV": {"r²SCAN+rVV10": 0.72, "HSE06-D3(BJ)": 1.07}, "dipole_e_Å": 0.22}, {"state": "the path's end", "is": "a minimum", "energy_eV": -1.87, "lengths_Å": {"P145–Si12": 2.27, "H146–Ge11": 1.54, "P145–H146": 3.76}, "stiff_vibrations_per_cm": [2052, 2345, 2360], "bonded_neighbours_Å": {"Ge11": "H146 1.54, Si12 2.45, Ge27 2.46, Ge23 2.46", "Si12": "P145 2.27, Ge24 2.42, Ge28 2.42, Ge11 2.45", "P145": "H147 1.42, H148 1.42, Si12 2.27", "H146": "Ge11 1.54"}, "loewdin_charges_e": {"Ge11": 0.09, "Si12": 0.2, "P145": -0.01, "H146": -0.01, "mean of all atoms": 0.03}, "gap_eV": {"r²SCAN+rVV10": 0.74, "HSE06-D3(BJ)": 1.09}, "dipole_e_Å": -0.11}]}, "structures": {"about": "Positions in Å of the reacting groups and the atoms that hold them, with the vacuum along +z. The slab is periodic in its plane, so two bonded atoms may be printed a cell apart. The minima and saddles are r²SCAN+rVV10's.", "the path's start": "Ge11 8.71 8.00 15.76; Si12 11.13 8.00 15.04; Ge23 8.12 6.14 14.13; Ge24 11.88 5.91 14.08; Ge27 8.12 9.86 14.13; Ge28 11.88 10.09 14.08; P145 12.21 8.00 17.05; H146 11.99 6.90 17.89; H147 11.93 9.09 17.91; H148 13.62 8.03 16.99", "the saddle": "Ge11 8.81 8.00 15.49; Si12 11.27 7.99 15.09; Ge23 8.11 6.07 14.09; Ge24 11.90 5.89 14.10; Ge27 8.09 9.93 14.10; Ge28 11.90 10.10 14.13; P145 11.23 7.86 17.36; H146 9.63 7.63 17.25; H147 11.21 9.18 17.83; H148 12.36 7.34 18.07", "the path's end": "Ge11 8.88 8.00 15.31; Si12 11.33 8.00 15.27; Ge23 8.11 6.03 14.06; Ge24 11.88 5.95 14.12; Ge27 8.11 9.97 14.06; Ge28 11.88 10.06 14.12; P145 12.01 7.83 17.43; H146 8.32 8.00 16.75; H147 11.86 9.22 17.70; H148 13.39 7.95 17.10"}, "run_times": ["relaxations with the learned potential PET-MAD and D3(BJ) (144 atoms): 72 s on 8 vCPUs (AMD EPYC).", "r²SCAN+rVV10 relaxation in our DFT code, with the learned potential PET-MAD choosing the steps, 5 runs (144 to 148 atoms): 110 to 309 s each on 16 vCPUs (AMD EPYC, Intel Xeon).", "r²SCAN+rVV10 single point in our DFT code, with a search for lower electronic states, 8 runs (144 to 148 atoms): 221 to 752 s each on 16 vCPUs (AMD EPYC, Intel Xeon).", "search for the step's paths with the learned potential PET-MAD and D3(BJ), 2 runs (148 to 162 atoms): 1,631 to 4,173 s each on 16 vCPUs (AMD EPYC).", "r²SCAN+rVV10 relaxation of a molecule in our DFT code, with the learned potential PET-MAD choosing the steps, 2 runs (4 atoms): 12 to 22 s each on 8 vCPUs (AMD EPYC).", "r²SCAN+rVV10 single point of a molecule in our DFT code, with a search for lower electronic states (4 atoms): 16 s on 8 vCPUs (AMD EPYC).", "r²SCAN+rVV10 search for saddles and their ends in our DFT code, with the learned potential PET-MAD choosing the steps (148 atoms): 2,040 s on 16 vCPUs (AMD EPYC).", "rev-vdW-DF2 single point of a molecule in our DFT code, with a search for lower electronic states (4 atoms): 9 s on 8 vCPUs (AMD EPYC).", "RPBE single point of a molecule in our DFT code, with a search for lower electronic states (4 atoms): 6 s on 8 vCPUs (AMD EPYC).", "HSE06-D3(BJ) single point of a molecule in our DFT code, with a search for lower electronic states (4 atoms): 10 s on 8 vCPUs (AMD EPYC).", "rev-vdW-DF2 single point in our DFT code, with a search for lower electronic states (144 atoms): 225 s on 16 vCPUs (AMD EPYC).", "RPBE single point in our DFT code, with a search for lower electronic states (144 atoms): 155 s on 16 vCPUs (AMD EPYC).", "HSE06-D3(BJ) single point in our DFT code, with a search for lower electronic states (144 atoms): 33 s on one H200.", "rev-vdW-DF2 single points on 3 structures in our DFT code, with a search for lower electronic states (148 atoms): 483 s on 16 vCPUs (AMD EPYC).", "RPBE single points on 3 structures in our DFT code, with a search for lower electronic states (148 atoms): 905 s on 16 vCPUs (Intel Xeon).", "HSE06-D3(BJ) single points on 3 structures in our DFT code, with a search for lower electronic states (148 atoms): 100 s on one H200.", "r²SCAN+rVV10 force constants by finite differences in our DFT code, 4 runs (144 to 148 atoms): 1,220 to 1,576 s each on 16 vCPUs (AMD EPYC).", "r²SCAN+rVV10 force constants by finite differences in our DFT code (4 atoms): 36 s on 8 vCPUs (AMD EPYC)."]}